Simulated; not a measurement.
{"formula": "Ba2SrAlO", "space_group": "P4/mmm", "property": "optical response and colour of a metal", "method": {"name": "r²SCAN+rVV10", "program": "dft", "known_error": "In our tests on 21 metals, its reflectance near 633 nm missed the measured one by 4 percentage points in the median, but by 19 to 28 in copper, TiN and AuAl₂, and in an earlier test by 38 in VN."}, "notes": ["The spectrum is that of independent particles, without local fields or spin–orbit coupling. The free electrons' damping isn't calculated, but taken as 0.1 eV. The transitions between bands are smeared by 0.1 eV, and their lifetimes, which would smooth peaks and dips, are left out.", "A reflectance is a flat surface's at normal incidence, and the colour is that of its mirror reflection in daylight. They and ε are means over polarisations. The film is free-standing and has that mean ε, and the sunlight is AM1.5G. The sphere is far smaller than the wavelength, and a value for a range is a mean over photon energy.", "These are the figures of the magnetic order that is given, and can change much with that order. The plasma energy and colour can be far off if the moments are false.", "The lowest plasmon is taken as the first energy at which ε₁ rises through zero with an ε₂ under 2, or under 5 if that zero is sharp. The strongest peak of energy loss can lie far higher.", "The remaining notes are on the crystal's structure and ground state.", "r²SCAN+rVV10 can give a metal moments that are too large, or that the real one lacks, and can choose the wrong order."], "values": {"unscreened_plasma_energy_of_free_electrons_eV": 1.91, "least_unscreened_plasma_energy_over_polarisations_eV": 1.84, "polarisation_of_plasmon_and_onset": "none, as they are those of the mean ε", "lowest_plasmon_eV": 6.79, "interband_onset_eV": null, "reflectance_percent": {"450 nm": 37, "550 nm": 40, "633 nm": 39, "650 nm": 40}, "permittivity_at_633_nm": {"ε1": 1.5, "ε2": 9.8}, "interband_ε2": {"0.5 eV": 18, "0.75 eV": 19, "1 eV": 17, "1.25 eV": 14, "1.5 eV": 13, "2 eV": 9.7, "3 eV": 5.5, "5 eV": 3.3}, "colour_CIELAB": {"L*": 69, "a*": -2, "b*": 3, "C*": 4}, "sunlight_absorbed_by_an_opaque_piece_percent": 58, "daylight_through_a_10_nm_film_percent": 43, "width_of_hyperbolic_range_eV": 0.0, "absorption_of_a_small_sphere_in_water_um2_per_um3": {"400 to 700 nm": 28, "700 to 1350 nm": 8.7}, "mean_interband_ε2_from_800_to_2500_nm": 16}, "structure": {"cell": {"a": 5.519, "c": 5.034}, "sites": [["Ba", "2e", 0, 0.5, 0.5], ["Sr", "1a", 0, 0, 0], ["Al", "1c", 0.5, 0.5, 0], ["O", "1b", 0, 0, 0.5]], "relaxed_in": "r²SCAN+rVV10", "starting_structure": "a calculated one from the Alexandria database"}, "ground_state": {"method": "r²SCAN+rVV10", "program": "dft", "energy_above_hull_meV_per_atom": 65, "magnetic_order": "antiferromagnetic"}, "notes_on_the_results": {"notes": ["The free electrons' plasma energy is 1.91 eV (1.8 across c and 2.0 along c). The mean ε₁ first rises through zero at 0.37 eV, but with an ε₂ of 24 that is too damped to count as a plasmon. The lowest zero that is sharp, or has little loss, is the plasmon at 6.79 eV. By axis, the lowest plasmons are: 6.65 eV (a zero at 0.37 eV is too damped) across c and 7.45 eV (a zero at 0.37 eV is too damped) along c.", "Up to 8 eV, the mean ε₂ of the transitions between bands has a local peak of 20 at 0.6 eV. It is already over 1 at 0.3 eV, the lowest energy that is looked at, so no onset is given. A clear window, in which it stays under 1 just above the plasmon, is looked for only where the plasmon lies under 5 eV.", "At 633 nm, depending on the polarisation, it reflects 37% across c and 42% along c, a contrast of 5 points.", "Between 0.5 and 5 eV, a small sphere of it in water absorbs with its most prominent peak at 4.94 eV, where its cross-section for each volume is 101 μm² per μm³ and ε is −1.2 + 3.1i for the polarisation that absorbs most. The sphere's plasmon needs ε₁ near −3.5 and a small ε₂.", "From 6.65 eV to 7.45 eV, ε₁ is negative for one polarisation and positive for another, and that is the widest of several such stretches. But to count as hyperbolic it has to be larger in size than ε₂ in both, and no such range is 0.05 eV wide. Within that stretch it comes nearest at 6.91 eV, where ε is 0.31 + 1.7i across c and −0.28 + 1.5i along c."]}, "run_times": {"this_property": ["r²SCAN+rVV10 single point with independent-particle optics (10 atoms, 294 k-points, 147-point k-mesh for the optics, 153 bands, k·p interpolation between the k-points, spin-polarised): 1.7 min on 16 vCPUs (Intel Xeon)."]}}